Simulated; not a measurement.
{"formula": "Ba2SrCaAu", "space_group": "P4/mmm", "property": "optical response and colour of a metal", "method": {"name": "r²SCAN", "program": "dft", "known_error": "In our tests on 21 metals, its reflectance near 633 nm missed the measured one by 4 percentage points in the median, but by 19 to 28 in copper, TiN and AuAl₂, and in an earlier test by 38 in VN."}, "notes": ["The spectrum is that of independent particles, without local fields or spin–orbit coupling. The free electrons' damping isn't calculated, but taken as 0.1 eV. The transitions between bands are smeared by 0.1 eV, and their lifetimes, which would smooth peaks and dips, are left out.", "A reflectance is a flat surface's at normal incidence, and the colour is that of its mirror reflection in daylight. They and ε are means over polarisations. The film is free-standing and has that mean ε, and the sunlight is AM1.5G. The sphere is far smaller than the wavelength, and a value for a range is a mean over photon energy. The dip is the lowest clear local minimum from 390 to 750 nm, and its place is only rough.", "r²SCAN puts the filled d bands of Au too high, so any transitions from them begin too low, in a true metal by some tenths of an eV.", "The lowest plasmon is taken as the first energy at which ε₁ rises through zero with an ε₂ under 2, or under 5 if that zero is sharp. The strongest peak of energy loss can lie far higher."], "structure": {"cell": {"a": 6.466, "c": 5.96}, "sites": [["Ba", "2e", 0, 0.5, 0.5], ["Sr", "1a", 0, 0, 0], ["Ca", "1c", 0.5, 0.5, 0], ["Au", "1d", 0.5, 0.5, 0.5]], "relaxed_in": "r²SCAN", "starting_structure": "a calculated one from the Alexandria database"}, "values": {"unscreened_plasma_energy_of_free_electrons_eV": 2.44, "least_unscreened_plasma_energy_over_polarisations_eV": 2.29, "polarisation_of_plasmon_and_onset": "none, as they are those of the mean ε", "lowest_plasmon_eV": 3.8, "interband_onset_eV": null, "width_of_clear_window_above_plasmon_eV": 0.0, "reflectance_percent": {"450 nm": 53, "550 nm": 59, "633 nm": 69, "650 nm": 70}, "permittivity_at_633_nm": {"ε1": -7.4, "ε2": 5.5}, "dip_in_reflectance": {"wavelength_nm": 420, "reflectance_percent": 43}, "interband_ε2": {"0.5 eV": 50, "0.75 eV": 33, "1 eV": 27, "1.25 eV": 23, "1.5 eV": 14, "2 eV": 5.2, "3 eV": 3.5, "5 eV": 2.4}, "plasmonic_quality_−ε1/ε2_at_633_nm": 1.3, "colour_CIELAB": {"L*": 81, "a*": 5, "b*": 7, "C*": 9}, "sunlight_absorbed_by_an_opaque_piece_percent": 37, "daylight_through_a_10_nm_film_percent": 58, "width_of_hyperbolic_range_eV": 0.0, "absorption_of_a_small_sphere_in_water_um2_per_um3": {"400 to 700 nm": 59, "700 to 1350 nm": 7.1}, "mean_interband_ε2_from_800_to_2500_nm": 28}, "ground_state": {"method": "r²SCAN", "program": "dft", "energy_above_hull_meV_per_atom": 47, "magnetic_order": "none"}, "notes_on_the_results": {"notes": ["The free electrons' plasma energy is 2.44 eV (2.5 across c and 2.3 along c). With the transitions between bands, the lowest plasmon lies at 3.80 eV, where the mean ε₁ rises through zero and ε₂, with the free electrons' part, is 1.3. By axis, the lowest plasmons are: 3.70 eV across c and 4.06 eV along c.", "Up to 8 eV, the mean ε₂ of the transitions between bands has a local peak of 3.5 at 5.3 eV. It is already over 1 at 0.3 eV, the lowest energy that is looked at, so no onset is given. It is over 1 at the plasmon, so no clear window, in which it would stay under 1, opens there.", "At 633 nm, by axis, ε is −6.9 + 6.3i across c and −8.2 + 3.9i along c. Depending on the polarisation, it reflects 65% across c and 77% along c, a contrast of 12 points.", "Between 0.5 and 5 eV, a small sphere of it in water absorbs with its most prominent peak at 3.20 eV, where its cross-section for each volume is 125 μm² per μm³ and ε is −2.6 + 1.8i for the polarisation that absorbs most. The sphere's plasmon needs ε₁ near −3.5 and a small ε₂.", "From 5.30 eV to 5.76 eV, ε₁ is negative for one polarisation and positive for another, and that is the widest of several such stretches. But to count as hyperbolic it has to be larger in size than ε₂ in both, and no such range is 0.05 eV wide. Within that stretch it comes nearest at 5.52 eV, where ε is −1.3 + 3.0i across c and 1.3 + 3.0i along c."]}, "run_times": {"this_property": ["r²SCAN single point with independent-particle optics (5 atoms, 250 k-points, 115 bands, k·p interpolation between the k-points): 91 s on 4 vCPUs (AMD EPYC)."]}}